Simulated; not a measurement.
{"formula": "LiTc2Br8", "space_group": "P1", "property": "a calculation that gave no result", "of": {"calculation": "a fit to the energies of spin orders", "settings": {"transition": "Néel"}}, "method": {"name": "a fit to the energies of spin orders, for the crystal as relaxed in r²SCAN+rVV10", "program": "The DFT code for the ground state"}, "notes": ["The remaining notes are on the crystal's structure and ground state.", "Without a U, the gap in r²SCAN+rVV10 of a compound with moments on an open d shell can be several times too narrow.", "r²SCAN+rVV10 can choose the wrong magnetic order, or give one to a crystal that really has none."], "caution": "The crystal's structure or ground state is in some doubt; see the notes after the results.", "structure": {"cell": {"a": 6.288, "b": 6.548, "c": 7.566, "alpha": 107.43, "beta": 89.35, "gamma": 99.48}, "sites": [["Li", "1a", 0, 0, 0], ["Tc", "1a", -0.0352, 0.9936, 0.4679], ["Tc", "1a", 0.4978, 1.0022, 0.7138], ["Br", "1a", 0.1152, 0.7687, 0.6547], ["Br", "1a", 0.0873, 0.747, 0.1789], ["Br", "1a", 0.3714, 0.2444, 1.0044], ["Br", "1a", 0.3492, 0.221, 0.5259], ["Br", "1a", 0.6034, 0.7669, 0.8842], ["Br", "1a", 0.6073, 0.7482, 0.4097], ["Br", "1a", 0.8572, 0.2505, 0.7743], ["Br", "1a", 0.8634, 0.2358, 0.3039]], "relaxed_in": "r²SCAN+rVV10", "starting_structure": "a calculated one from the Alexandria database"}, "ground_state": {"method": "r²SCAN+rVV10", "program": "dft", "energy_above_hull_meV_per_atom": 20, "magnetic_order": "antiferromagnetic"}, "notes_on_the_results": {"notes": ["The calculation in r²SCAN+rVV10 gave no ordering temperature. The couplings were to be fitted to the energies of collinear orders. 15 runs were made, in cells of up to 22 atoms, of which 6 are left out, for moments that changed their sizes or directions. The k-meshes have 32 to 72 points. That leaves too few to fix the couplings, so there are no values. Spins that turn over or change size with their order don't follow a Heisenberg model.", "The remaining notes are on the crystal's structure and ground state.", "The crystal's relaxation moved far from the starting structure."]}, "run_times": {"this_calculation": ["r²SCAN+rVV10 single point, 15 runs (spin-polarised): from 17 s (22 atoms, 40 k-points) to 2.1 min (22 atoms, 36 k-points) on 16 vCPUs, summing to 10 min."]}}